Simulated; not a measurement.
{"formula": "GeAs4Se7", "space_group": "P-3m1", "property": "band gap under pressure", "method": {"name": "r²SCAN+rVV10, from cells of slightly less and more volume with the shape and atoms relaxed, at 0 K", "program": "dft", "known_error": "In our tests of r²SCAN on nine mostly stiff crystals without moments, the gap's dE/d ln V was on average 1.0 eV from the measured one and its dE/dP 7 meV per GPa, though a soft crystal's error per GPa can be many times that."}, "notes": ["Its molecules, chains or layers are only weakly bound to one another, so the modulus, and any slope per GPa, is rough."], "caution": "The crystal's structure or ground state is in some doubt; see the notes after the results.", "structure": {"cell": {"a": 3.799, "c": 21.958}, "sites": [["Ge", "1a", 0, 0, 0], ["As", "2d", "1/3", "2/3", 0.1562], ["As", "2d", "1/3", "2/3", 0.4207], ["Se", "1b", 0, 0, 0.5], ["Se", "2c", 0, 0, 0.2211], ["Se", "2d", "1/3", "2/3", 0.6451], ["Se", "2d", "1/3", "2/3", 0.9245]], "relaxed_in": "r²SCAN+rVV10", "starting_structure": "a calculated one from the Alexandria database"}, "values": {"gap_slope_with_pressure_meV_per_GPa": null, "gap_slope_with_log_volume_eV": null, "least_direct_gap_slope_with_log_volume_eV": 3.44, "hydrostatic_bulk_modulus_GPa": 36.5}, "ground_state": {"method": "r²SCAN+rVV10", "program": "dft", "energy_above_hull_meV_per_atom": 59, "band_gap_eV": 0.53, "magnetic_order": "none"}, "notes_on_the_results": {"notes": ["With 2% less and more volume (steps of 0.02 in ln V), and the shape and atoms relaxed, the pressure changes by +0.82 and −0.64 GPa, which is a bulk modulus of 36.5 GPa. Each 1% of volume changes a by 0.14% and c by 0.72%.", "The r²SCAN+rVV10 gap changes by −68 meV when squeezed and by +6 meV when stretched. Those make no single slope, as the top of the valence bands moves to another k-point when squeezed. The squeezed side alone gives a dE/d ln V of 3.41 eV and the stretched side 0.28, and neither counts as a result.", "The least direct gap changes by −73 meV when squeezed and by +65 meV when stretched, so its dE/d ln V is 3.44 eV and its dE/dP is −94.3 meV per GPa.", "The remaining notes are on the crystal's structure and ground state.", "At its size, the gap in r²SCAN+rVV10 is typically 20 to 40% too narrow, by our tests, and can be under half the real one."]}, "run_times": {"this_property": ["r²SCAN+rVV10 relaxation in a fixed cell, 5 runs (12 atoms, 200 k-points): from 7 s (3 steps) to 17 s (4 steps) on 16 vCPUs (AMD EPYC), summing to 61 s.", "r²SCAN+rVV10 single point with band energies, 3 runs (12 atoms, 144 k-points): from 7 s (bands at 27 k-points) to 8 s (bands at 28 k-points) on 16 vCPUs (AMD EPYC), summing to 23 s.", "Together these used 22 vCPU-minutes."]}}